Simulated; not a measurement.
{"series": "Permittivity and gap: perovskite SrTiO₃ with 4 M for Sr in 8 formula units, with its cations in a quasi-random order, as a (110) film at −2% biaxial strain", "what_changes": "M", "about": "These values are gathered from the members' own records, and the series may have further members that aren't given here. A pair of members is compared in the methods that have both. The methods disagree on it if two put it in opposite orders, each by more than any stated margin, and it's otherwise too close to tell if one is within that margin. Signs are counted likewise. A percentage is null where the mean size is within the margin. Agreement between methods doesn't show that they're right.", "quantities": [{"quantity": "1000 over the static permittivity normal to the film", "methods_and_checks": ["DFT in VASP at 0 K, in small ordered cells, from structures that the learned potential PET-MAD proposed. Each functional has its own relaxations. A ferroelectric cell's permittivity is that of one frozen domain. So a dopant or strain that makes it more polar can lower it here, and yet raise it at room temperature, by bringing the Curie point nearer. No such permittivity has a check against measurements. Of the checks against measurements that bear on such cells, r²SCAN+rVV10 passed 2 and missed 4, as the members' records say. It missed the check of changes with doping and alloying. A doped cell is one arrangement in one shape of cell, either of which can decide the sign of a change. Undoped SrTiO₃ is slightly ferroelectric here in r²SCAN+rVV10 and PBEsol, but not in the LDA, so a change that undoes this can raise its permittivity. The real crystal isn't polar even when cold, because of its ions' quantum motion, which is left out here."], "members": [{"member": "Ba", "note": "As the cell repeats, its added Ba atoms form an endless network of sites under 4 Å apart. By formal charges, its ions' shifts give a polarisation in µC/cm² of 16.5 in r²SCAN+rVV10, 18 in PBEsol and 12.8 in the LDA. Its own record lists a doubt.", "r²SCAN+rVV10": 13.7, "PBEsol": 14.3, "LDA": 7.3}, {"member": "Ca", "note": "As the cell repeats, its added Ca atoms form an endless network of sites under 4 Å apart. Its own record lists a doubt."}]}, {"quantity": "1000 over the mean static permittivity", "methods_and_checks": ["DFT in VASP at 0 K, in small ordered cells, from structures that the learned potential PET-MAD proposed. Each functional has its own relaxations. A ferroelectric cell's permittivity is that of one frozen domain. So a dopant or strain that makes it more polar can lower it here, and yet raise it at room temperature, by bringing the Curie point nearer. No such permittivity has a check against measurements. Of the checks against measurements that bear on such cells, r²SCAN+rVV10 passed 2 and missed 4, as the members' records say. It missed the check of changes with doping and alloying. A doped cell is one arrangement in one shape of cell, either of which can decide the sign of a change. Undoped SrTiO₃ is slightly ferroelectric here in r²SCAN+rVV10 and PBEsol, but not in the LDA, so a change that undoes this can raise its permittivity. The real crystal isn't polar even when cold, because of its ions' quantum motion, which is left out here."], "members": [{"member": "Ba", "note": "As the cell repeats, its added Ba atoms form an endless network of sites under 4 Å apart. By formal charges, its ions' shifts give a polarisation in µC/cm² of 16.5 in r²SCAN+rVV10, 18 in PBEsol and 12.8 in the LDA. Its own record lists a doubt.", "r²SCAN+rVV10": 10.5, "PBEsol": 10.4, "LDA": 8.1}, {"member": "Ca", "note": "As the cell repeats, its added Ca atoms form an endless network of sites under 4 Å apart. Its own record lists a doubt."}]}, {"quantity": "the permittivity between fields of ±1 MV/cm normal to the film", "methods_and_checks": ["DFT in VASP at 0 K, in small ordered cells, from structures that the learned potential PET-MAD proposed. Each functional has its own relaxations. Of the checks against measurements that bear on such cells, r²SCAN+rVV10 passed none and missed 1, as the members' records say. A doped cell is one arrangement in one shape of cell, either of which can decide the sign of a change."], "members": [{"member": "Ba", "note": "As the cell repeats, its added Ba atoms form an endless network of sites under 4 Å apart. The field switches it in every functional. Its own record lists a doubt.", "r²SCAN+rVV10": 355.0, "PBEsol": 373.0, "LDA": 320.0}, {"member": "Ca", "note": "As the cell repeats, its added Ca atoms form an endless network of sites under 4 Å apart. Its own record lists a doubt."}]}, {"quantity": "the gap, in eV", "methods_and_checks": ["DFT in VASP at 0 K, in small ordered cells, from structures that the learned potential PET-MAD proposed. Each functional has its own relaxations, but for the hybrids and any G₀W₀, which are on the r²SCAN+rVV10 structures. Of the checks against measurements that bear on such cells, HSE06 passed 1 and missed none, as the members' records say. A doped cell is one arrangement in one shape of cell, either of which can decide the sign of a change."], "members": [{"member": "Ba", "note": "As the cell repeats, its added Ba atoms form an endless network of sites under 4 Å apart. Its own record lists a doubt.", "r²SCAN+rVV10": 2.35, "PBEsol": 1.95, "LDA": 1.85, "HSE06": 3.45, "dielectric-dependent hybrid": 3.39}, {"member": "Ca", "note": "As the cell repeats, its added Ca atoms form an endless network of sites under 4 Å apart. Its own record lists a doubt.", "r²SCAN+rVV10": 2.56, "PBEsol": 2.17, "LDA": 2.18, "HSE06": 3.71, "dielectric-dependent hybrid": 3.69}], "agreement": {"margin": 0.02, "all methods": {"on_each_member's_sign": {"agree": 2, "disagree": 0}, "on_each_pair's_order": {"agree": 1, "disagree": 0}}, "PBEsol against r²SCAN+rVV10": {"on_each_member's_sign": {"agree": 2, "disagree": 0}, "on_each_pair's_order": {"agree": 1, "disagree": 0}, "mean_difference": -0.395, "mean_absolute_difference_as_percent_of_the_mean_size": 16.1, "mean_absolute_difference_in_changes_between_members_as_percent_of_their_mean_size": 4.8}, "LDA against r²SCAN+rVV10": {"on_each_member's_sign": {"agree": 2, "disagree": 0}, "on_each_pair's_order": {"agree": 1, "disagree": 0}, "mean_difference": -0.44, "mean_absolute_difference_as_percent_of_the_mean_size": 17.9, "mean_absolute_difference_in_changes_between_members_as_percent_of_their_mean_size": 57.1}, "HSE06 against r²SCAN+rVV10": {"on_each_member's_sign": {"agree": 2, "disagree": 0}, "on_each_pair's_order": {"agree": 1, "disagree": 0}, "mean_difference": 1.12, "mean_absolute_difference_as_percent_of_the_mean_size": 45.8, "mean_absolute_difference_in_changes_between_members_as_percent_of_their_mean_size": 23.8}, "dielectric-dependent hybrid against r²SCAN+rVV10": {"on_each_member's_sign": {"agree": 2, "disagree": 0}, "on_each_pair's_order": {"agree": 1, "disagree": 0}, "mean_difference": 1.08, "mean_absolute_difference_as_percent_of_the_mean_size": 44.2, "mean_absolute_difference_in_changes_between_members_as_percent_of_their_mean_size": 42.9}}}]}